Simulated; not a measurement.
{"formula": "CsKSiSe2S", "space_group": "C2/m", "property": "spin–orbit splittings at the band edges", "method": {"name": "r²SCAN with spin–orbit coupling", "program": "dft", "known_error": "In our tests on 11 semiconductors with no atom heavier than tellurium, r²SCAN's split-off energies were typically 5% under the measured ones (in Carrier and Wei, arXiv:cond-mat/0403409), while its gaps are usually too narrow, and its spin splittings have had only one test against measurement (Sakano et al., arXiv:1205.3005)."}, "notes": ["The bands, and so the gap, were made self-consistent with spin–orbit coupling, with no atom moved.", "The crystal has an inversion, which with time reversal keeps every level twofold, so no band's spins are split.", "Coordinates of k are in the reciprocal axes of the conventional cell.", "The remaining notes are on the crystal's structure and ground state.", "The gap in r²SCAN+rVV10 is typically 20 to 30% too narrow, by our tests."], "values": {"r²SCAN_gap_without_the_coupling_eV": 2.84, "r²SCAN_gap_with_the_coupling_eV": 2.84, "valence_top_at": "Γ", "conduction_bottom_at": "zone-boundary point k = (1, 0, −0.5)", "valence_spin_splitting_meV": 0, "valence_spin_splitting_coefficient_α_eV_Å": 0, "conduction_spin_splitting_meV": 0, "conduction_spin_splitting_coefficient_α_eV_Å": 0}, "structure": {"cell": {"a": 13.855, "b": 7.023, "c": 10.105, "beta": 128.55}, "sites": [["Cs", "4i", 0.2089, 0, 0.8228], ["K", "4i", 0.4184, 0, 0.6426], ["Si", "4i", 0.1168, 0, 0.18], ["Se", "4i", 0.1153, 0, 0.3977], ["Se", "4i", 0.3032, 0, 0.2476], ["S", "4g", 0, 0.2306, 0]], "relaxed_in": "r²SCAN+rVV10", "starting_structure": "a calculated one from the Open Quantum Materials Database"}, "ground_state": {"method": "r²SCAN+rVV10", "program": "dft", "energy_above_hull_meV_per_atom": 5, "magnetic_order": "none"}, "notes_on_the_results": {"notes": ["Without the coupling, neither edge is a threefold level that lies clear of the other bands, so no split-off energy is given.", "The remaining notes are on the crystal's structure and ground state.", "The crystal's relaxation began in space group P-1 with 12 atoms in the primitive cell, and ended within 0.03 Å of the higher symmetry of space group C2/m."]}, "run_times": {"this_property": ["r²SCAN single point (12 atoms, 36 k-points): 16 s on 4 vCPUs (Intel Xeon).", "r²SCAN single point (12 atoms, 120 k-points): 6 s on 16 vCPUs (AMD EPYC).", "r²SCAN single point with band energies, 2 runs (12 atoms, 36 k-points): 11 s (bands at 46 k-points) and 17 s (bands at 120 k-points) on 16 vCPUs (Intel Xeon).", "r²SCAN single point with band energies (12 atoms, 36 k-points, bands at 15 k-points): 23 s on 4 vCPUs (Intel Xeon).", "r²SCAN+SOC single point with band energies (12 atoms, 36 k-points, with a search for the band edges over many further k-points): 35 s on 16 vCPUs (Intel Xeon).", "Together these used 21 vCPU-minutes."]}}